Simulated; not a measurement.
{"property": "core-level binding energies and their shifts (XPS)", "surface": "bare Rh(111)", "species": "What this step leaves on the surface.", "step": "Dissociative adsorption, on bare Rh(111): TiCl₄ dissociates at its bond to Cl", "equation": "TiCl₄ → TiCl₃* + Cl*", "notation": "A star marks what is bound to the surface.", "molecules": ["TiCl₄, titanium tetrachloride"], "structure_from": "r²SCAN+rVV10 in our DFT code relaxed it, after a search with a learned potential. In that functional the step's energy is -3.00 eV, where a negative one is downhill. That doesn't show that the step occurs, and the product may have lower forms.", "series": ["Core levels after a step on several surfaces: TiCl₄ dissociates at its bond to Cl, changing the surface", "Core levels after a step on bare Rh(111): MCl₄ dissociates at its bond to Cl, changing the central atom M", "Core levels after a step on bare Rh(111): TiL₄ dissociates at its bond to L, changing the ligand L", "Core levels after a step on bare Rh(111): TiCl₄ loses one Cl after another, the first as it arrives from the gas, changing the number of ligands already lost"], "slab": "The slab was cut from the bulk crystal, with 4 atomic layers. The lowest 2 are held at the bulk's places. Here its cell has 64 Rh, Ti and 4 Cl in all, on 0.99 nm², which makes 1.01 of the added species per nm².", "definition": "A binding energy is the energy that takes one electron out of that atom's core shell, with the other electrons relaxed and the nuclei held, as in the main line of an X-ray photoelectron spectrum (XPS). It counts from the Fermi level. For a shift from a gas, the clean face's work function is added. A shift is this line less the other, so that a positive one is a higher binding energy. Its initial-state part is the change in the depth of the shell's Kohn–Sham level without a hole, and its final-state part is the rest, which is negative where the hole is better screened. Satellites, multiplets and vibrations are left out.", "method": "Plane-wave PAW DFT in VASP 6.6.1, in r²SCAN, RPBE and PBEsol, all on that one structure, with a cutoff of 450 eV, real-space projectors, Gaussian smearing of 0.15 eV, a Γ-centred 3×3 mesh, and the Coulomb kernel cut off across the vacuum. The PAW files are Rh, Ti_sv and Cl_GW. Each energy is the difference of two self-consistent total energies, with and without the hole (ΔSCF). The hole is spherical and has no spin, and the rest of the core is frozen. The runs have no spin. The electron goes to the Fermi level. Our own classical correction, for a charge and its mirror image with the calculated dipole, takes out the repulsion of the hole's periodic images. Charges are Bader's, from critic2, and count the hole's own. They're only a rough guide to a shift, since a hole makes its atom's basin swell, and the border between two atoms of one element moves easily. So a species' gain of Bader electrons overstates what the hole draws from the slab, most of all where its atom is bonded to the surface. A bond here is a distance within about 0.4 Å of the sum of two covalent radii.", "scale": "The calculation gives only differences, so each functional is made to match one measured line of each element, which no shift depends on: Ti 2p3/2 at 453.8 eV from the Fermi level in titanium (as given by the X-Ray Data Booklet); Cl 2p3/2 at 207.39 eV in HCl gas (as given by Beach, 1985); Rh 3d5/2 at 307.2 eV from the Fermi level in rhodium (as given by the X-Ray Data Booklet).", "known_errors": "Our lab check was on faces of metals, clean and with atoms or small molecules. r²SCAN missed 19 measured shifts of the substrate's own top atoms by 0.07 eV on average, or 20% of their mean size (RPBE by 0.06 eV and PBEsol by 0.06 eV), and by 0.1 at most, and had the right sign in 15 of the 15 of 0.2 eV or more. It missed 34 binding energies by 0.20 eV on average, or 0.05% (RPBE by 0.26 eV and PBEsol by 0.27 eV), and by 0.7 at most. In a change of those from one species or surface to another it missed by 0.29 eV, or 23% of the changes' mean size. That met our own marks. It had no case like this one, with such a species on this sort of substrate, so these values' errors may be larger. A transition metal's own line in a compound is less sure: r²SCAN missed 6 measured shifts of Ti, Cr, Fe and Co between gases by 0.45 eV on average, or 18% (HSE06 by 0.30 eV). The scale of Ti is set in a metallic crystal, and carries over to other materials less well. On such scales r²SCAN's binding energies of gases were off from measurements by -0.1 to +0.1 eV for Sn, -1.2 to -0.3 eV for Ti, -1.1 to -0.3 eV for Cr, +0.3 to +0.4 eV for Fe and +0.2 to +0.9 eV for Co (at most 0.3%), and no other element was tested. A distance between such a line and another element's has that error too, and shifts between like compounds should be surer. On the molecules by which we chose the PAW files, r²SCAN's shifts differed on average from those of all-electron PySCF, whose whole core relaxes, by 0.09 eV for Ti (3%; 3 molecules; 0.10 eV in the final-state part alone) and 0.09 eV for Cl (3%; 7 molecules; 0.03 eV in the final-state part alone). No all-electron calculation has tested the frozen core of Rh. In tests on Al, Cu or Ru, a line moved by 0.02 eV on average and 0.07 at most with the holes twice as far apart, at the same coverage (6 holes, in PBEsol); by 0.01 eV on average and 0.02 at most with a finer k-mesh (6 holes, in PBEsol); by 0.04 eV on average and 0.14 at most with a cutoff of 600 eV and exact projectors (6 holes, in r²SCAN). At the top of a tall species the holes' distance moved one by 0.11 eV. No thicker slab of a metal was tested. No shift of a surface species from a free molecule was checked against measurements, and such a one also has the error of the face's vacuum level. The lines are for this coverage, and include the field of the species in the other cells. In three PBEsol tests outside metals, a quarter of the coverage moved a line by 0.14 to 0.37 eV, or 14 to 27% of the species' change to the vacuum level. A line also depends on its structure: bonds 0.02 Å shorter moved one molecule's Hf 4f by 0.22 eV.", "substrate": {"about": "Its own lines are of a hole in a supercell of 64 atoms of the bulk crystal, at the slab's calculated lattice. The scales' crystals have lattices of their own, so even a pure metal's line can differ a little from the one that sets its scale.", "binding_energy_eV": {"Rh 3d5/2": {"r²SCAN": 307.22, "RPBE": 307.22, "PBEsol": 307.22}}, "clean_face's_work_function_eV": {"r²SCAN": 5.14, "RPBE": 4.97, "PBEsol": 5.29}, "work_function_with_the_species_in_r²SCAN_eV": 5.41}, "lines": [{"line": "Ti 2p3/2", "atom": "Ti1", "which_is": "Ti in Cl3Ti, bonded to 3 Cl, and to 3 Rh of the surface", "atoms_like_it_with_itself": 1, "bond_lengths_ang": {"Cl": [2.22, 2.31, 2.33], "surface Rh": [2.27, 2.7, 2.87]}, "height_over_the_clean_face's_outermost_heavy_atom_ang": 2.1, "doubt": "So cases with and without spin compare poorly.", "binding_energy_eV": {"RPBE": 454.99, "PBEsol": 454.95}, "shifts": [{"from": "free TiCl4's Ti bonded to 4 Cl", "eV": {"RPBE": -4.64, "PBEsol": -4.31}, "initial-state_part_in_r²SCAN_eV": -1.39, "final-state_part_in_r²SCAN_eV": -3.35}], "in_r²SCAN": {"bader_charge_without_and_with_the_hole_e": [1.73, 1.39], "species'_gain_of_bader_electrons_with_the_hole": 1.19, "correction_for_the_hole's_images_already_included_eV": 0.0}}, {"line": "Cl 2p3/2", "atom": "Cl2", "which_is": "Cl, bonded to 3 Rh of the surface", "atoms_like_it_with_itself": 1, "bond_lengths_ang": {"surface Rh": [2.4, 2.44, 2.46]}, "height_over_the_clean_face's_outermost_heavy_atom_ang": 1.9, "binding_energy_eV": {"r²SCAN": 198.53, "RPBE": 198.61, "PBEsol": 198.67}, "shifts": [{"from": "free TiCl4's Cl bonded to Ti", "eV": {"r²SCAN": -2.36, "RPBE": -2.33, "PBEsol": -2.07}, "initial-state_part_in_r²SCAN_eV": 0.64, "final-state_part_in_r²SCAN_eV": -3.0}], "in_r²SCAN": {"bader_charge_without_and_with_the_hole_e": [-0.4, 0.0], "species'_gain_of_bader_electrons_with_the_hole": 0.66, "correction_for_the_hole's_images_already_included_eV": 0.0}}, {"line": "Cl 2p3/2", "atom": "Cl3", "which_is": "Cl in Cl3Ti, bonded to Ti, and to Rh of the surface", "atoms_like_it_with_itself": 2, "bond_lengths_ang": {"Ti": [2.31], "surface Rh": [2.44]}, "height_over_the_clean_face's_outermost_heavy_atom_ang": 2.5, "binding_energy_eV": {"r²SCAN": 198.58, "RPBE": 198.59, "PBEsol": 198.6}, "shifts": [{"from": "free TiCl4's Cl bonded to Ti", "eV": {"r²SCAN": -2.31, "RPBE": -2.35, "PBEsol": -2.14}, "initial-state_part_in_r²SCAN_eV": 0.2, "final-state_part_in_r²SCAN_eV": -2.51}], "in_r²SCAN": {"bader_charge_without_and_with_the_hole_e": [-0.53, -0.01], "species'_gain_of_bader_electrons_with_the_hole": 0.65, "correction_for_the_hole's_images_already_included_eV": -0.01}}, {"line": "Cl 2p3/2", "atom": "Cl4", "which_is": "Cl in Cl3Ti, bonded to Ti", "atoms_like_it_with_itself": 1, "bond_lengths_ang": {"Ti": [2.22]}, "height_over_the_clean_face's_outermost_heavy_atom_ang": 3.6, "binding_energy_eV": {"r²SCAN": 197.99, "RPBE": 198.01, "PBEsol": 197.99}, "shifts": [{"from": "free TiCl4's Cl bonded to Ti", "eV": {"r²SCAN": -2.9, "RPBE": -2.93, "PBEsol": -2.75}, "initial-state_part_in_r²SCAN_eV": -0.86, "final-state_part_in_r²SCAN_eV": -2.04}], "in_r²SCAN": {"bader_charge_without_and_with_the_hole_e": [-0.58, 0.03], "species'_gain_of_bader_electrons_with_the_hole": 0.69, "correction_for_the_hole's_images_already_included_eV": -0.08}}, {"line": "Rh 3d5/2", "atom": "Rh5", "which_is": "surface Rh bonded to 9 Rh, and to Cl and Ti of the species", "atoms_like_it_with_itself": 2, "bond_lengths_ang": {"Rh": "2.65 to 2.77", "species Cl": [2.44], "species Ti": [2.87]}, "height_over_the_clean_face's_outermost_heavy_atom_ang": 0.1, "binding_energy_eV": {"r²SCAN": 306.99, "RPBE": 306.97, "PBEsol": 306.98}, "shifts": [{"from": "the substrate's own line", "eV": {"r²SCAN": -0.23, "RPBE": -0.25, "PBEsol": -0.24}, "initial-state_part_in_r²SCAN_eV": -0.32, "final-state_part_in_r²SCAN_eV": 0.09}], "in_r²SCAN": {"bader_charge_without_and_with_the_hole_e": [0.01, -0.1], "correction_for_the_hole's_images_already_included_eV": 0.0}}, {"line": "Rh 3d5/2", "atom": "Rh6", "which_is": "surface Rh bonded to 9 Rh, and to Cl of the species", "atoms_like_it_with_itself": 3, "bond_lengths_ang": {"Rh": "2.63 to 2.76", "species Cl": [2.44]}, "height_over_the_clean_face's_outermost_heavy_atom_ang": 0.0, "binding_energy_eV": {"r²SCAN": 306.91, "RPBE": 306.9, "PBEsol": 306.91}, "shifts": [{"from": "the substrate's own line", "eV": {"r²SCAN": -0.31, "RPBE": -0.32, "PBEsol": -0.31}, "initial-state_part_in_r²SCAN_eV": -0.38, "final-state_part_in_r²SCAN_eV": 0.07}], "in_r²SCAN": {"bader_charge_without_and_with_the_hole_e": [0.07, -0.05], "range_of_the_like_atoms'_initial-state_shifts_from_this_one_eV": [-0.07, 0.04], "correction_for_the_hole's_images_already_included_eV": 0.0}}, {"line": "Rh 3d5/2", "atom": "Rh7", "which_is": "surface Rh bonded to 9 Rh, and to Ti of the species", "atoms_like_it_with_itself": 1, "bond_lengths_ang": {"Rh": "2.65 to 2.77", "species Ti": [2.27]}, "height_over_the_clean_face's_outermost_heavy_atom_ang": 0.1, "binding_energy_eV": {"r²SCAN": 307.12, "RPBE": 307.09, "PBEsol": 307.06}, "shifts": [{"from": "the substrate's own line", "eV": {"r²SCAN": -0.1, "RPBE": -0.13, "PBEsol": -0.16}, "initial-state_part_in_r²SCAN_eV": -0.45, "final-state_part_in_r²SCAN_eV": 0.35}], "in_r²SCAN": {"bader_charge_without_and_with_the_hole_e": [-0.3, -0.36], "correction_for_the_hole's_images_already_included_eV": 0.0}}], "agreement_of_the_functionals": {"shifts_whose_sign_they_agree_on": 6, "shifts_whose_sign_they_disagree_on": 0, "other_shifts_within_0.1_eV_of_zero_in_one_or_more": 1, "their_mean_span": "0.17 eV, or 9% of the shifts' mean size"}, "clean_face's_top_atoms'_binding_energies_in_r²SCAN_eV": ["Rh bonded to 9 Rh, 0.0 Å deep: 306.79", "Rh bonded to 12 Rh, 2.2 Å deep: 307.41"], "structure": {"about": "In Å, with z along the outward normal. The atoms with lines are numbered, and the rest of the species and the slab's nearest atoms follow.", "cell_ang": [[10.714, 0.0, 0.0], [-5.357, 9.279, 0.0], [0.0, 0.0, 21.0]], "atoms": ["Ti1 0.00 0.00 0.00", "Cl2 -2.90 2.58 -0.22", "Cl3 -1.90 -1.25 0.43", "Cl4 0.29 1.60 1.50", "Rh5 -1.55 -1.37 -1.99", "Rh6 -1.47 3.32 -2.06", "Rh7 -0.15 1.01 -2.03", "Cl 1.73 -1.52 0.38", "Rh -4.23 3.33 -2.07", "Rh 1.22 -1.36 -1.99", "Rh -2.87 0.97 -2.08", "Rh -0.19 4.06 -4.22", "Rh -2.86 -3.67 -2.10", "Rh 1.18 3.31 -2.09", "Rh -0.16 5.63 -2.10", "Rh -4.21 -1.34 -2.11", "Rh 2.53 1.01 -2.09", "Rh -0.18 -3.67 -2.11", "Rh -2.84 5.63 -2.11", "Rh -1.50 -2.86 -4.24", "Rh -2.84 -0.54 -4.22", "Rh -2.85 4.08 -4.25", "Rh -0.17 -0.57 -4.21", "Rh 1.17 1.75 -4.27", "Rh -1.51 1.75 -4.26", "Rh -6.84 -1.33 -2.10"]}, "run_times": ["the ground state of a slab in VASP, in PBEsol and then RPBE and then r²SCAN (69 atoms): 1,626 s on 16 vCPUs (AMD EPYC).", "a core hole of a slab in VASP, in PBEsol and then RPBE and then r²SCAN, 7 runs (69 atoms): 1,622 to 3,004 s each on 16 vCPUs (AMD EPYC, Intel Xeon)."]}